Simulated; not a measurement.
{"formula": "BaCu2F8", "space_group": "I-4", "property": "spin–orbit splittings at the band edges", "method": {"name": "r²SCAN with spin–orbit coupling", "program": "dft", "known_error": "In our tests on 11 semiconductors with no atom heavier than tellurium, r²SCAN's split-off energies were typically 5% under the measured ones (in Carrier and Wei, arXiv:cond-mat/0403409), while its gaps are usually too narrow, and its spin splittings have had only one test against measurement (Sakano et al., arXiv:1205.3005)."}, "notes": ["The bands, and so the gap, were made self-consistent with spin–orbit coupling, with no atom moved.", "Coordinates of k are in the reciprocal axes of the conventional cell.", "The remaining notes are on the crystal's structure and ground state.", "In our tests on oxides and fluorides of Cu or Ag that is beyond divalent, the gap in r²SCAN was typically 45 to 65% narrower than HSE06's, which may itself be too wide."], "caution": "The crystal's structure or ground state is in some doubt; see the notes after the results.", "structure": {"cell": {"a": 9.422, "c": 7.139}, "sites": [["Ba", "2a", 0, 0, 0], ["Ba", "2c", 0, 0.5, 0.25], ["Cu", "8g", 0.1611, 0.2127, 0.6198], ["F", "8g", 0.0139, 0.8211, 0.689], ["F", "8g", 0.0497, 0.7904, 0.2799], ["F", "8g", 0.1199, 0.6154, 0.9611], ["F", "8g", 0.1632, 0.2608, 0.0441]], "relaxed_in": "r²SCAN", "starting_structure": "a guess, made by putting other elements into another crystal's structure, and relaxing or resizing it with learned potentials"}, "values": {"r²SCAN_gap_without_the_coupling_eV": 1.94, "r²SCAN_gap_with_the_coupling_eV": 1.92, "valence_top_at": "zone-boundary point k = (0.5, 0.5, 0.5)", "conduction_bottom_at": "near k = (0.21, 0.46, 0)", "valence_spin_splitting_meV": 14, "conduction_spin_splitting_meV": 4}, "ground_state": {"method": "r²SCAN", "program": "dft", "energy_above_hull_meV_per_atom": 63, "magnetic_order": "none"}, "notes_on_the_results": {"notes": ["Without the coupling, neither edge is a threefold level that lies clear of the other bands, so no split-off energy is given.", "Spins at the valence edge: the band's two branches lie 14 meV apart, with their spins along [0 0 1]. The edge is a valley away from the k-points at which time reversal makes them meet, so it has no linear coefficient.", "Spins at the conduction edge: the band's two branches lie 4.5 meV apart. The edge lies 0.196 Å⁻¹ from the zone-boundary point k = (0.5, 0.5, 0), where time reversal makes them meet, and 5.1 meV lower than the band there. That is more than the splitting, so the edge has been moved by something else, and no linear coefficient describes it.", "The remaining notes are on the crystal's structure and ground state.", "Learned potentials relaxed some other structures of this formula and put them higher, and DFT didn't calculate them, so one may still be lower."]}, "run_times": {"this_property": ["r²SCAN+SOC single point with band energies (22 atoms, 32 k-points, with a search for the band edges over many further k-points): 54 s on 16 vCPUs (AMD EPYC)."]}}